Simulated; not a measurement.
{"formula": "NaOH·H2O", "space_group": "Pbca", "property": "electric field gradients and quadrupole couplings", "method": {"name": "r²SCAN+rVV10", "program": "dft", "known_error": "In our tests on 74 crystals, 83 quadrupole couplings of various elements lay typically 10% from the measured ones, and within 25% four times in five, though small ones can be far off."}, "notes": ["The gradients are for atoms at rest. Vzz is the tensor's principal value of largest size. A coupling is the size of eQVzz/h, for the isotope's tabulated quadrupole moment Q (Stone, IAEA, INDC(NDS)-0833, 2021). A site's number counts its element's sites in the structure's order.", "Our tests had no ²H. Where water or a CH₃, NH₃ or NH₄ group turns, a measured coupling is an average, and can be far smaller.", "The remaining notes are on the crystal's structure and ground state.", "The gap in r²SCAN+rVV10 is typically 20 to 30% too narrow, by our tests."], "caution": "Some of these results are doubtful; see the notes after them.", "structure": {"cell": {"a": 5.877, "b": 11.24, "c": 6.185}, "sites": [["Na", "8c", 0.2166, 0.0541, 0.1383], ["O", "8c", 0.0397, 0.6123, 0.8663], ["O", "8c", 0.1347, 0.6322, 0.4567], ["H", "8c", 0.049, 0.6337, 0.7089], ["H", "8c", 0.1154, 0.131, 0.5733], ["H", "8c", 0.1184, 0.7161, 0.4237]], "relaxed_in": "r²SCAN+rVV10", "starting_structure": "a calculated one from the Materials Project"}, "values": {"sites": {"Na": {"Vzz_1e21_V_per_m2": 0.91, "asymmetry": 0.54, "Vzz_axis": "at 63° to its shortest bond (to O)", "isotope": "23Na", "quadrupole_coupling_size_MHz": 2.28, "highest_NQR_line_MHz": 1.19}, "O1": {"Vzz_1e21_V_per_m2": 10.5, "asymmetry": 0.96, "isotope": "17O", "quadrupole_coupling_size_MHz": 6.52, "highest_NQR_line_MHz": 1.73}, "O2": {"Vzz_1e21_V_per_m2": 11.5, "asymmetry": 0.03, "isotope": "17O", "quadrupole_coupling_size_MHz": 7.14, "highest_NQR_line_MHz": 2.14}, "H1": {"Vzz_1e21_V_per_m2": 2.52, "asymmetry": 0.1, "isotope": "2H", "quadrupole_coupling_size_MHz": 0.174, "highest_NQR_line_MHz": 0.135}, "H2": {"Vzz_1e21_V_per_m2": 2.41, "asymmetry": 0.07, "isotope": "2H", "quadrupole_coupling_size_MHz": 0.167, "highest_NQR_line_MHz": 0.128}, "H3": {"Vzz_1e21_V_per_m2": 4.12, "asymmetry": 0.01, "isotope": "2H", "quadrupole_coupling_size_MHz": 0.285, "highest_NQR_line_MHz": 0.214}}}, "ground_state": {"method": "r²SCAN+rVV10", "program": "dft", "energy_above_hull_meV_per_atom": 0, "magnetic_order": "none"}, "notes_on_the_results": {"notes": ["Where the asymmetry is near 1, Vzz's sign and axis say little."]}, "run_times": {"this_property": ["r²SCAN+rVV10 single point with electric field gradients (48 atoms, 100 k-points): 10 s on 16 vCPUs (AMD EPYC)."]}}